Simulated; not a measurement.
{"formula": "HoMoB4", "space_group": "Pbam", "property": "doping limits", "method": {"name": "r²SCAN supercells of the charged native defects, at one k-point, corrected for their size, and set against HSE06's band edges", "program": "VASP 6.6.1, with our DFT code for the band edges and the permittivity, and pydefect 0.10.1 for the correction", "known_error": "Where two crystals' limits differed by 0.75 eV or more, the one with the lower value had reached the higher measured carrier density in 26 of 26 p-type pairs, mostly against three oxides, and 36 of 47 n-type ones, and in wide gaps the limits can be too hopeful by 0.7 eV or more."}, "notes": ["A limit is the Fermi level at which the first of these native defects costs nothing, and says nothing of whether a dopant dissolves or is shallow.", "The remaining notes are on the crystal's structure and ground state.", "Ho is calculated as trivalent, with its 4f electrons held in the core, so their moment and levels are left out. Its PAW file is pslibrary's, regenerated with an added f projector that was set by agreement with VASP.", "In an intermetallic compound, boride, carbide or silicide of a transition metal, the gap in r²SCAN can be too wide as well as too narrow."], "values": {"host_band_gap_eV": 0.51, "p_type_limit_above_valence_band_eV": -1.4, "n_type_limit_below_conduction_band_eV": -1.09, "growth_for_these_limits": "the best for each doping"}, "structure": {"cell": {"a": 6.003, "b": 11.597, "c": 3.609}, "sites": [["Ho", "4g", 0.1274, 0.1494, 0], ["Mo", "4g", 0.129, 0.4168, 0], ["B", "4h", 0.0238, 0.6937, 0.5], ["B", "4h", 0.1142, 0.5476, 0.5], ["B", "4h", 0.1333, 0.9682, 0.5], ["B", "4h", 0.2132, 0.8139, 0.5]], "relaxed_in": "r²SCAN", "starting_structure": "a calculated one from the Materials Project"}, "ground_state": {"method": "r²SCAN", "program": "our DFT code", "energy_above_hull_meV_per_atom": 0, "magnetic_order_without_4f_moments": "none"}, "notes_on_the_results": {"notes": ["The limits are from vacancies of Ho, Mo and B; interstitial Ho, Mo and B; the antisites Ho on Mo, Ho on B, Mo on Ho, Mo on B, B on Ho and B on Mo. Of the sites of B, only three were calculated. Net charges are in brackets, with any spin. The elements' usual charges are no guide here, so each is taken with its electrons paired at growing charges of both signs, up to one that is too great for it, and beyond 4 only as far as its ions' full charges lead. One that involves only Ho keeps its usual charge, though. Unpaired electrons are tried where one of those states has a level for them. A listed state needn't be the defect's stable one anywhere in the gap, and at a high charge may include carriers that the host traps beside it. A defect that rebuilds its bonds in a way that wasn't calculated may cost less, which would make a limit too hopeful. The supercell has 96 atoms, and its images lie 9.4 Å apart. There, at one mean-value k-point, away from Γ, VASP relaxed 167 defect structures with PBEsol, and then, with r²SCAN, each defect's best at each charge that it held. A relaxation stops, often at its first step in the second functional, once it is predicted to gain under 4 meV more in the first or 8 meV in the second, and that gain is counted. One that runs out of steps may have up to 50 meV left. The size correction (after Kumagai and Oba) uses a static permittivity of 29 to 35 by axis, from our DFT code's perturbation theory with r²SCAN. That functional gives this crystal a direct gap of only 0.46 eV, so the permittivity is a rough one, from a coarse k-mesh that avoids the points of high symmetry.", "Aligned by the mean electrostatic potential, HSE06's valence-band top lies 0.24 eV below r²SCAN's, and its conduction-band bottom 0.04 eV below r²SCAN's, whose gap is 0.31 eV with the supercell's settings. The 4f electrons of Ho are held in the core, so any band edge, level or trapping that they would bring is left out. The chemical potentials are bounded by the crystal's competing phases, calculated in our DFT code with r²SCAN at 0 K. Any lower form of its own formula is ignored.", "p-type limit: −1.40 eV, counted from the valence-band top into the gap, and so inside the band. Only with the Fermi level there would Mo on Ho (3+) cost nothing. This is in the growth that favours p-type doping most, with chemical potentials, counted from the elements at 0 K, of −0.71 eV for Ho, −0.76 eV for Mo and −0.68 eV for B, in equilibrium with solid HoB₂ from the Materials Project and solid Ho₂B₅ (structure by analogy).", "In that growth, with the Fermi level at the valence-band top, the formation energies, in the order in which the donors would pin it, are 4.21 eV for Mo on Ho (3+), 4.33 eV for B on Mo (3+), 4.68 eV for interstitial B (3+), 5.20 eV for the Mo vacancy (3+, spin 1/2), 7.59 eV for Ho on B (4+), 2.07 eV for the B vacancy (+), 4.17 eV for interstitial B (2+, spin 1/2), 4.28 eV for Mo on Ho (2+, spin 1/2), 10.85 eV for interstitial Mo (5+, spin 1/2), 6.52 eV for Mo on B (3+), 4.62 eV for the Mo vacancy (2+), 7.55 eV for Ho on B (3+, spin 1/2), 10.16 eV for interstitial Mo (4+), 6.33 eV for Mo on B (2+, spin 1/2), 3.19 eV for B on Mo (+, spin 1), 3.46 eV for Ho on Mo (+), 3.46 eV for interstitial B (+), 10.84 eV for interstitial Ho (3+), 7.55 eV for B on Ho (2+), 7.99 eV for Ho on B (2+), 4.29 eV for the Mo vacancy (+, spin 1/2), 4.48 eV for Mo on Ho (+), 9.07 eV for interstitial Mo (2+), 5.90 eV for Mo on B (+), 7.08 eV for B on Ho (+, spin 1/2) and 9.22 eV for interstitial Mo (+, spin 1/2). Where a defect costs more at a greater charge, by these energies it never takes that charge with the Fermi level in the gap. Mo on Ho (3+) has 14 B at 2.53 to 3.07 Å and 4 Mo at 2.77 to 3.22 Å, where Ho had 14 B at 2.66 to 2.81 Å and 4 Mo at 3.07 to 3.11 Å, and lies 0.3 Å off the site.", "n-type limit: −1.09 eV, counted from the conduction-band bottom into the gap, and so inside the band. Only with the Fermi level there would the Mo vacancy (4−) cost nothing. This is in the growth that favours n-type doping most, with chemical potentials, counted from the elements at 0 K, of −0.83 eV for Ho, −0.28 eV for Mo and −0.77 eV for B, in equilibrium with solid HoMoB₃ from the Materials Project and solid MoB from the Materials Project.", "In that growth, with the Fermi level at the conduction-band bottom, the formation energies, in the order in which the acceptors would pin it, are 4.38 eV for the Mo vacancy (4−), 3.60 eV for Ho on Mo (3−), 3.68 eV for the B vacancy (3−), 3.73 eV for the Mo vacancy (3−, spin 1/2), 3.25 eV for Ho on Mo (2−, spin 1/2), 3.29 eV for the B vacancy (2−, spin 1/2), 5.06 eV for the Ho vacancy (3−), 3.54 eV for the Mo vacancy (2−), 2.18 eV for the B vacancy (−), 5.08 eV for the Ho vacancy (2−, spin 1/2), 3.30 eV for Ho on Mo (−), 3.59 eV for B on Mo (−), 3.96 eV for the Mo vacancy (−, spin 1/2) and 6.28 eV for Mo on B (−). Where a defect costs more at a greater charge, by these energies it never takes that charge with the Fermi level in the gap. Around the Mo vacancy (4−), its 10 nearest B (at first 2.36 to 2.40 Å away) move by under 0.05 Å on average, and its nearest Mo (at first 2.47 Å away) moves by under 0.05 Å on average.", "The Mo vacancy (4+), the B vacancy (3+), the B vacancy (2+), interstitial Mo (6+), interstitial Mo (3+), Ho on Mo (3+), Ho on Mo (2+), Mo on B (5+), Mo on B (4+), B on Ho (4+), B on Ho (3+) and B on Mo (2+) are left out, since each doesn't hold that charge here, and takes electrons from the valence band or from distant atoms. The Mo vacancy (6−), the Mo vacancy (5−), interstitial Mo (2−), interstitial Mo (−), interstitial B (−), Ho on B (2−), Ho on B (−), Mo on Ho (−), Mo on B (3−), Mo on B (2−), B on Ho (2−), B on Ho (−), B on Mo (3−) and B on Mo (2−) are left out, since each doesn't hold that charge here, and gives electrons to the conduction band or to distant atoms. Whether a defect holds a charge was tested only in PBEsol or r²SCAN, so a state that is left out might be held with the Fermi level between r²SCAN's band edge and HSE06's. The p-type limit lies beyond r²SCAN's own band edge, so such a state could pin the Fermi level sooner. A hole or an electron in a wide orbital that is made of a band's own states is taken to move with that band's edge from r²SCAN to HSE06. The formation energies above include that change, which is 0.95 eV for the Mo vacancy (2+), 1.19 eV for the Mo vacancy (3+, spin 1/2), 0.71 eV for the Mo vacancy (+, spin 1/2), 0.48 eV for interstitial Mo (4+), 0.71 eV for interstitial Mo (5+, spin 1/2), 0.48 eV for interstitial B (3+), 0.48 eV for Ho on Mo (+), 0.48 eV for B on Ho (2+), 0.24 eV for B on Ho (+, spin 1/2), 0.24 eV for B on Mo (+, spin 1), 0.95 eV for B on Mo (3+), −0.08 eV for the Mo vacancy (4−), 0.24 eV for the Mo vacancy (−, spin 1/2), −0.08 eV for Ho on Mo (3−) and −0.08 eV for Mo on B (−). Far inside a band, a charge state that wasn't calculated can form first. So may one that the defect doesn't hold at the band's edge. Such a limit can therefore be too hopeful, by up to about 1 eV."]}, "run_times": {"this_property": ["Our DFT code, r²SCAN single point (24 atoms, 32 k-points): 18 s on 4 vCPUs (Intel Xeon).", "Our DFT code, HSE06 single point with band energies (24 atoms, 64 k-points, bands at 6 k-points): 5.6 min on 16 vCPUs (Intel Xeon).", "Our DFT code, r²SCAN single point with band energies (24 atoms, 72 k-points, bands at 4 k-points): 20 s on 4 vCPUs (Intel Xeon).", "Our DFT code, r²SCAN DFPT permittivity and Born charges with their ground state (24 atoms, 30 k-points): 70 s on 16 vCPUs (AMD EPYC).", "Our DFT code, r²SCAN DFPT Γ-point phonons with their ground state (24 atoms, 30 k-points): 23 min on 16 vCPUs (Intel Xeon).", "pydefect, finite-size charge corrections, 218 runs: 2 to 4 s each on 4 vCPUs, summing to 9.5 min.", "Its runs, timed or not, include those on the perfect crystal, and any on an element, but not those behind its hull of competing phases."]}}